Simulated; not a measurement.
{"formula": "Zn3WN4", "space_group": "Pmn2_1", "property": "point defect", "of": {"defect": "W on Zn's site", "site": ["Zn", "4b", 0.2487, 0.3324, 0.4993]}, "method": {"name": "HSE06 supercell at one k-point, with the atoms held where r²SCAN left them after a search in PBEsol, and corrected for its size, with a higher spin's energy counted from its closed shell's by a second code", "program": "VASP 6.6.1, with our DFT code for the band gap and the permittivities, our DFT code for the energy of a higher spin against its closed shell, and pydefect 0.10.1 for the correction", "known_error": "This sort of defect wasn't checked systematically, but donors' levels deeper than 0.1 eV were 0.3 eV from measured ones on average, and anion vacancies' 0.5 eV. None of those checks against measurement had a state whose energy was counted from its closed shell's by a second code, as one is here."}, "notes": ["Where W has a partly filled d or f shell, its levels are less sure, since its structures and spins come from semilocal functionals, and a hybrid too can misplace such a shell.", "The remaining notes are on the crystal's structure and ground state.", "The gap in r²SCAN is typically 20 to 30% too narrow, by our tests."], "caution": "Some of these results are doubtful; see the notes after them.", "structure": {"cell": {"a": 6.514, "b": 5.634, "c": 5.309}, "sites": [["Zn", "2a", 0, 0.1676, 0], ["Zn", "4b", 0.2487, 0.3324, 0.4993], ["W", "2a", 0, 0.83, 0.5], ["N", "2a", 0, 0.1433, 0.6163], ["N", "2a", 0, 0.8292, 0.1498], ["N", "4b", 0.2366, 0.6735, 0.6159]], "relaxed_in": "r²SCAN", "starting_structure": "a calculated one from the Materials Project"}, "values": {"host_band_gap_eV": 3.84, "stable_charges": [4, 3, 2, 1, 0, -1, -2], "transition_levels": [{"charges": "+4/+3", "above_valence_band_eV": 0.98, "below_conduction_band_eV": 2.86}, {"charges": "+3/+2", "above_valence_band_eV": 1.56, "below_conduction_band_eV": 2.28}, {"charges": "+2/+1", "above_valence_band_eV": 2.26, "below_conduction_band_eV": 1.59}, {"charges": "+1/0", "above_valence_band_eV": 2.37, "below_conduction_band_eV": 1.47}, {"charges": "0/-1", "above_valence_band_eV": 2.9, "below_conduction_band_eV": 0.95}, {"charges": "-1/-2", "above_valence_band_eV": 3.3, "below_conduction_band_eV": 0.55}]}, "ground_state": {"method": "r²SCAN", "program": "our DFT code", "energy_above_hull_meV_per_atom": 0, "magnetic_order": "none"}, "notes_on_the_results": {"notes": ["Charges from +4 to −4 were calculated, in a supercell of 64 atoms whose images lie 10.1 Å apart. There, at one mean-value k-point, away from Γ, VASP relaxed 40 defect structures with PBEsol, and then, with r²SCAN, the best at each charge that the defect held. A relaxation stops, often at its first step in the second functional, once it is predicted to gain under 4 meV more in the first or 8 meV in the second, and that gain is counted. One that runs out of steps may have up to 50 meV left. The size correction (after Kumagai and Oba) uses a static permittivity of 11.4 to 13.6 by axis. Of two sites it is on the one that is lowest at a charge of +4, by 0.11 eV in PBEsol. Its other charges were started only there, and on another site its levels may differ.", "VASP then ran HSE06 on eight of the defect's structures and on the perfect cell, with the atoms held. Those are the states that were stable in r²SCAN or might become so, with any other spin that lay lowest in PBEsol but that neither of the two could hold, and the hybrid hasn't tested any other charge. The valence-band top is the perfect cell's highest level, moved by r²SCAN's step from its k-point to the true top, and the gap of 3.8 eV is HSE06's by our DFT code. These values leave out spin–orbit coupling, which hardly changes the ground state's gap.", "As the Fermi level rises through the gap, the defect's charge goes from +4 to +3, then +2, then +1, then 0, then −1, then −2. (+4/+3) lies 0.98 eV above the valence-band top and 2.86 eV below the conduction-band bottom. (+3/+2) lies 1.56 eV above the valence-band top and 2.28 eV below the conduction-band bottom. (+2/+1) lies 2.26 eV above the valence-band top and 1.59 eV below the conduction-band bottom. (+1/0) lies 2.37 eV above the valence-band top and 1.47 eV below the conduction-band bottom. (0/−1) lies 2.90 eV above the valence-band top and 0.95 eV below the conduction-band bottom. (−1/−2) lies 3.30 eV above the valence-band top and 0.55 eV below the conduction-band bottom.", "At a charge of +4, it has 4 N at 1.88 Å, where Zn had 4 N at 2.03 Å. At a charge of +3, with one unpaired electron and 76% of the atoms' spin on one W, it has 4 N at 1.93 Å, where Zn had 4 N at 2.03 Å. At a charge of +2, with two unpaired electrons and 76% of the atoms' spin on one W, it has 4 N at 1.98 Å, where Zn had 4 N at 2.03 Å. At a charge of +1, with one unpaired electron and 75% of the atoms' spin on one W, it has 4 N at 1.94 to 2.14 Å, where Zn had 4 N at 2.03 Å, and lies 0.3 Å off the site. At a charge of 0, with two unpaired electrons and 65% of the atoms' spin on one W, it has 4 N at 1.95 to 2.30 Å, where Zn had 4 N at 2.03 Å, and lies 0.4 Å off the site.", "Where a closed shell's last filled and first empty orbitals lay close in energy and were at least partly localised, our DFT code relaxed it in r²SCAN both without spin and as a triplet. For the charge of 0, where they lay 0.63 eV apart, the triplet was then relaxed in VASP too, and there it lies 0.10 eV lower than the closed shell, and so takes its place. So the spin at 0 is unsure in r²SCAN. Our DFT code then ran HSE06 on both spins, each held at its own structure in r²SCAN. The higher spin's energy is VASP's for the closed shell plus our DFT code's difference, and its atoms' spins are our DFT code's, by Hirshfeld's partition. In HSE06 the triplet at 0 is 0.23 eV lower than the closed shell, and takes its place. No state with opposed spins and no net moment was sought.", "Each charge's spin was chosen at a k-point that splits degenerate levels, and in PBEsol unless another came close there or a triplet was run as above, so a higher one may be the true one. Only the nearest neighbours are listed, so longer bonds may be left out.", "The charge +1 is stable by only 0.06 eV, which is within this method's error, so it may not be stable at all. HSE06 often makes so wide a gap too narrow, by a few tenths of an eV or, in the widest, by over 2 eV, so levels may lie further from one edge or both than is given, and one just inside the true gap may be missed."]}, "run_times": {"this_property": ["Our DFT code, r²SCAN single point (16 atoms, 48 k-points): 11 s on 4 vCPUs (AMD EPYC).", "Our DFT code, HSE06 single point with band energies (16 atoms, 54 k-points, bands at 6 k-points): 1.8 min on 16 vCPUs (AMD EPYC).", "Our DFT code, r²SCAN single point with band energies (16 atoms, 108 k-points, bands at 4 k-points): 21 s on 4 vCPUs (AMD EPYC).", "Our DFT code, r²SCAN DFPT Γ-point phonons, permittivity and Born charges with their ground state (16 atoms, 48 k-points, further k-points of its own for the field's response): 45 s on 16 vCPUs (AMD EPYC).", "pydefect, finite-size charge corrections, 50 runs: 1 to 3 s each on 4 vCPUs, summing to 2.0 min.", "Our DFT code, r²SCAN relaxation of a supercell's atoms, to compare its spins, 2 runs (64 atoms, 1 k-point): 2.8 min (2 steps) and 4.8 min (spin-polarised, 5 steps) on 4 vCPUs (Intel Xeon).", "Our DFT code, HSE06 single point of a supercell, to compare its spins, 2 runs (64 atoms, 1 k-point): 3.9 min and 6.8 min (spin-polarised) on 4 vCPUs (Intel Xeon).", "Its runs, timed or not, include those on the perfect crystal, and the semilocal search for the defect's structures."]}}